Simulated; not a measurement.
{"material": "amorphous Si₃₆H₂₇B₂₁N₁₆ at 2.011 g/cm³", "nominal_atomic_percent": {"B": 21.0, "H": 27.0, "N": 16.0, "Si": 36.0}, "how_its_cells_were_made": "Learned potentials (NEPs) cooled 6 melts of about 123 atoms (starting temperature 2900 to 3400 K) at 6.3 to 30 K/ps, at the stated density. Of several coolings of each, the amorphous one of lowest energy was annealed by the learned potential PET-MAD. The amorphous ones were 5 from NEP89 and 1 from the NEP fitted to PBEsol. VASP, in r²SCAN+rVV10 without spin, then relaxed each glass's atoms at 0 K. Springs hindered gas molecules from forming while it was hot. The density is an input. So fast a quench leaves far more dangling bonds than a real film has, and the composition may really crystallise or unmix.", "cells": 5, "density": {"method": "It's an input.", "g_per_cm3": 2.01}, "pressure": {"method": "The static pressure at that density, in r²SCAN+rVV10 by our DFT code.", "known_error": "It was within 1.5 GPa of VASP's in 19 films. It depends on the quench, and isn't a prediction of a deposited film's stress.", "gpa": 0.8}, "thermal_conductivity": {"method": "Calculated by the harmonic theory of Allen and Feldman, in r²SCAN+rVV10 without spin, by our plane-wave PAW DFT code. That relaxed each cell's atoms again at its volume, to 0.003 eV/Å, and found its force constants by perturbation theory, at 500 eV and the k-point (¼, ¼, ¼). They were interpolated to 4×4×4 wavevectors, with the long-ranged forces of the Born charges. Those forces are left out in cells 1, 4 and 5, where the filled and empty levels at that k-point, which may be a defect's, lie within 0.5 eV, and the levels there are smeared by 0.05 eV. A mode's diffusivity sums its couplings to the others by the heat flux, and we gave that sum's delta function a Gaussian's standard deviation of 1.5 meV, which is four spacings of the lower half of the modes. The modes have Bose–Einstein statistics, and the structure is frozen at every temperature. Anharmonicity, the long free paths of sound waves, any electrons' heat and a film's interfaces are left out.", "known_error": "It failed its check, and can read far too low. For 17 films of silicon nitride, silicon and carbon at room temperature, it gave a median 0.7 of the measured value, and 0.4 to 1.0 for eight in ten. It told them apart no better than one constant does. Hydrogenated silicon came out at a third of the measured value, and a bulk diamond-like carbon at under a tenth. Three carbon films read 0.8 to 1.5 at room temperature, and 0.4 to 0.9 at 100 K.", "numerical_tests": "In tests on ten networks' cells, more k-points moved the value at 300 K by 1% or less, and the Born charges' forces by up to 3%. Twice the atoms raised silicon's by 11%. VASP's force constants, with our own sum, agreed within about 1% in one cell.", "cautions": ["Some of these results are doubtful; see the notes after them."], "at_300_k_w_per_m_k": 0.626, "its_standard_error_over_the_cells": 0.02, "by_cell_at_300_k_w_per_m_k": {"1": 0.59, "2": 0.686, "3": 0.65, "4": 0.643, "5": 0.56}, "thermal_diffusivity_at_300_k_mm2_per_s": 0.345, "by_temperature_w_per_m_k": {"100 K": 0.333, "150 K": 0.452, "200 K": 0.532, "250 K": 0.587, "300 K": 0.626, "400 K": 0.675, "500 K": 0.705, "600 K": 0.723}, "notes_on_the_results": {"cautions": ["In cells 1, 3 and 4, halving or doubling the Gaussian changes the value at 100 K by 10 to 11%."]}}, "minimum_thermal_conductivity": {"method": "Cahill and Pohl's formula, for comparison, with the speeds of sound from Voigt's averages of VASP's r²SCAN+rVV10 elastic constants. For those a learned potential proposed how the ions follow a strain.", "known_error": "For 17 films, the value at 300 K was a median 0.75 of the measured one, and 0.55 to 1.5 for eight in ten. It told them apart no better than one constant does.", "longitudinal_and_transverse_speeds_km_per_s": [7.37, 4.21], "at_300_k_w_per_m_k": 1.3, "at_high_temperature_w_per_m_k": 1.6}, "thermodynamics": {"method": "Our harmonic sums over the same r²SCAN+rVV10 modes of our DFT code, at constant volume.", "known_error": "They weren't checked against measurements. They leave out anharmonicity, expansion, the glass transition and the configurational entropy.", "heat_capacity_j_per_g_k": {"100 K": 0.289, "150 K": 0.473, "200 K": 0.639, "250 K": 0.781, "300 K": 0.901, "400 K": 1.08, "500 K": 1.2, "600 K": 1.29}, "vibrational_entropy_at_300_k_j_per_k_and_mole_of_atoms": 11.8, "zero_point_energy_mev_per_atom": 135.0}, "vibrations": {"method": "Our sums over the same harmonic r²SCAN+rVV10 modes and Allen–Feldman diffusivities of our DFT code, with the cells pooled. A participation ratio is 1 where all atoms share a mode's energy equally.", "known_error": "They weren't checked against measurements. In four cells of various glasses, VASP's wavenumbers agreed within about 5 cm⁻¹ (root mean square). So small a cell describes the lowest band poorly, and overstates a localised mode's participation ratio.", "columns": ["per cent of the modes", "their mean diffusivity in mm²/s", "per cent of the conductivity at 300 K", "their mean participation ratio at Γ", "per cent of the infrared intensity at Γ, by the Born charges of cells 2 and 3"], "by_wavenumber_per_cm": {"0 to 200": [15.0, 0.66, 51.7, 0.3, 1.2], "200 to 400": [19.3, 0.364, 32.0, 0.31, 3.7], "400 to 600": [19.4, 0.17, 11.5, 0.22, 7.3], "600 to 800": [15.5, 0.097, 3.5, 0.13, 14.3], "800 to 1000": [10.9, 0.059, 0.9, 0.11, 9.3], "1000 to 1200": [6.3, 0.042, 0.2, 0.07, 10.4], "1200 to 1400": [4.0, 0.091, 0.1, 0.09, 29.5], "1400 to 1600": [0.6, 0.05, 0.0, 0.05, 8.9], "1600 to 1800": [0.3, 0.004, 0.0, 0.01, 2.4], "1800 to 2000": [0.2, 0.003, 0.0, 0.01, 2.0], "2000 to 2200": [1.9, 0.0, 0.0, 0.01, 2.4], "2200 to 2400": [2.1, 0.001, 0.0, 0.01, 5.4], "2400 to 2600": [2.7, 0.002, 0.0, 0.01, 1.9], "2600 to 2800": [0.9, 0.001, 0.0, 0.01, 0.8], "2800 to 3000": [0.1, 0.0, 0.0, 0.01, 0.0], "3000 to 3200": [0.1, 0.0, 0.0, 0.01, 0.0], "3200 to 3400": [0.2, 0.0, 0.0, 0.01, 0.5], "3400 to 3600": [0.6, 0.0, 0.0, 0.01, 0.0]}}, "notes_on_the_results": {"remarks": ["One melt gave no relaxation. The relaxation stalled."]}, "run_times": ["r²SCAN+rVV10 relaxation, perturbation theory and Allen–Feldman sums in our DFT code, 3 runs (122 to 125 atoms): 603 to 807 s each on 16 vCPUs (AMD EPYC).", "r²SCAN+rVV10 relaxation, perturbation theory with a field and Allen–Feldman sums in our DFT code, 2 runs (122 atoms): 811 to 904 s each on 16 vCPUs (AMD EPYC)."]}